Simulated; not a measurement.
{"formula": "C16H22N10O10", "space_group": "P-1", "property": "relaxed structure and formation energy", "method": {"name": "r²SCAN+rVV10", "program": "dft", "known_error": "On molecular and organic crystals with hydrogen in our tests, none with a Hubbard U, it put 14 formation energies 0.1 eV per atom below their measured enthalpies, and made volumes 5% too small, on average. Its competing phases and elements may have used any of our builds. Put on one zero, their energies agreed within 0.13 meV per atom in nine of ten, but about one magnetic run in fifty ended in another state."}, "notes": ["The hull is built from a list of measured and predicted phases of these elements, in the same method. Most of those were relaxed by a learned potential and then loosely by DFT, which in a few left the potential's cell as it was.", "The formation energy leaves out zero-point energy, which matters with so much hydrogen.", "The cohesive energy is relative to free atoms, and not to free molecules.", "An organic compound can lie far above the hull and still keep, since its bonds change only over high barriers.", "The groups are judged by their atoms' distances, and leave out bonds to metals.", "A label such as C1 counts that element's sites, in the structure's order.", "The formation energy is relative to graphite, H₂ molecules, O₂ molecules and N₂ molecules.", "Our list of phases has no other structure of this formula, so none was compared.", "In a crystal of molecules, the gap in r²SCAN+rVV10 was typically 35 to 45% narrower than by G₀W₀ in our tests."], "structure": {"cell": {"a": 5.888, "b": 7.645, "c": 12.126, "alpha": 71.83, "beta": 81.51, "gamma": 86.11}, "sites": [["C", "2i", 0.1871, 0.3401, 0.4645], ["C", "2i", 0.2351, 0.2558, 0.0529], ["C", "2i", 0.2478, 0.6615, 0.4709], ["C", "2i", 0.2455, 0.1166, 0.0014], ["C", "2i", 0.2572, 0.4365, 0.9803], ["C", "2i", 0.2767, 0.1544, 0.8806], ["C", "2i", 0.2865, 0.4726, 0.8608], ["C", "2i", 0.2929, 0.0129, 0.8196], ["H", "2i", 0.1594, 0.0344, 0.7628], ["H", "2i", 0.2095, 0.2245, 0.1473], ["H", "2i", 0.2301, -0.026, 0.0548], ["H", "2i", 0.2312, 0.313, 0.5528], ["H", "2i", 0.2501, 0.5497, 0.0166], ["H", "2i", 0.2761, 0.8769, 0.8841], ["H", "2i", 0.3085, 0.2699, 0.4148], ["H", "2i", 0.3044, 0.6083, 0.7976], ["H", "2i", 0.3412, 0.7772, 0.4087], ["H", "2i", 0.3504, 0.5856, 0.5392], ["H", "2i", 0.4576, 0.0192, 0.7637], ["O", "2i", 0.0924, 0.1019, 0.3542], ["O", "2i", 0.1821, 0.4923, 0.241], ["O", "2i", 0.1941, 0.7733, 0.2469], ["O", "2i", 0.2765, 0.8662, 0.5965], ["O", "2i", 0.3218, 0.3739, 0.6986], ["N", "2i", 0.0379, 0.7304, 0.5282], ["N", "2i", 0.074, 0.8354, 0.5952], ["N", "2i", 0.1907, 0.5391, 0.4112], ["N", "2i", 0.1902, 0.6065, 0.2919], ["N", "2i", 0.295, 0.3341, 0.8121]], "relaxed_in": "r²SCAN+rVV10", "before_relaxation": {"source": "a measured one from the Crystallography Open Database", "space_group": "P-1", "cell": {"a": 6.061, "b": 7.818, "c": 12.154, "alpha": 71.6, "beta": 80.89, "gamma": 86.33}, "sites": [["C", "2i", 0.187, 0.3486, 0.4619], ["C", "2i", 0.2339, 0.2584, 0.0455], ["C", "2i", 0.2345, 0.6647, 0.469], ["C", "2i", 0.2466, 0.1204, 0.0001], ["C", "2i", 0.2632, 0.4328, 0.9765], ["C", "2i", 0.2838, 0.1552, 0.876], ["C", "2i", 0.2955, 0.4659, 0.8581], ["C", "2i", 0.304, 0.0176, 0.818], ["H", "2i", 0.1869, 0.0364, 0.7681], ["H", "2i", 0.2037, 0.233, 0.1282], ["H", "2i", 0.2307, 0, 0.0508], ["H", "2i", 0.2366, 0.318, 0.5396], ["H", "2i", 0.2611, 0.5279, 0.0097], ["H", "2i", 0.2879, 0.8984, 0.877], ["H", "2i", 0.2981, 0.2983, 0.4111], ["H", "2i", 0.3103, 0.5869, 0.8083], ["H", "2i", 0.3198, 0.767, 0.4116], ["H", "2i", 0.3293, 0.6006, 0.529], ["H", "2i", 0.451, 0.0252, 0.7697], ["O", "2i", 0.105, 0.1121, 0.3516], ["O", "2i", 0.1745, 0.5001, 0.2403], ["O", "2i", 0.1824, 0.7786, 0.2471], ["O", "2i", 0.2567, 0.8582, 0.5997], ["O", "2i", 0.3391, 0.3724, 0.6942], ["N", "2i", 0.0267, 0.7323, 0.5251], ["N", "2i", 0.057, 0.8287, 0.5978], ["N", "2i", 0.1757, 0.5445, 0.4109], ["N", "2i", 0.1782, 0.6149, 0.2886], ["N", "2i", 0.3072, 0.331, 0.8094]]}}, "values": {"formation_energy_eV_per_atom": -0.103, "energy_above_hull_meV_per_atom": 510, "cohesive_energy_eV_per_atom": 4.43, "band_gap_eV": 2.89, "gap_is_direct": false, "least_direct_gap_eV": 2.91, "density_g_per_cm3": 1.67, "volume_Å3_per_atom": 8.84, "magnetic_order": "none", "covalent_groups_of_non_metals_per_formula_unit": {"C4H8N8O8": 1, "C6H7NO": 2}, "dimensions_of_bonding": 0, "is_polar": false, "nearest_neighbours_Å": {"C–H": 1.08, "O–N": 1.22, "N–N": 1.35, "C–N": 1.36}, "neighbours": {"C1 and C3": "2 H at 1.09 Å (111° apart) and 2 N at 1.43 to 1.47 Å (N–C–N 110 to 111°)", "C2, C4 and C5": "1 H at 1.08 Å and 2 C at 1.37 to 1.39 Å (C–C–C 118 to 122°)", "C6": "1 N at 1.37 Å and 2 C at 1.39 and 1.48 Å", "C7": "1 H at 1.08 Å, 1 N at 1.36 Å and 1 C at 1.37 Å (N–C–C 121°)", "C8": "3 H at 1.09 Å and 1 C at 1.48 Å", "H1, H2, H3, H4, H5, H6, H7, H8, H9, H10 and H11": "1 C at 1.08 to 1.09 Å", "O1, O2, O3, O4 and O5": "1 N at 1.22 to 1.30 Å", "N1 and N3": "1 N at 1.35 to 1.38 Å and 2 C at 1.43 to 1.47 Å", "N2 and N4": "2 O at 1.22 to 1.23 Å and 1 N at 1.35 to 1.38 Å", "N5": "1 O at 1.30 Å and 2 C at 1.36 and 1.37 Å"}, "lowest_mixture_of_other_formulas": [{"formula": "NH4CH2O2N", "space_group": "Ibam", "share_of_atoms": 0.379, "formation_energy_eV_per_atom": -0.731, "structure_is_from": "the Materials Project"}, {"formula": "NH4HCO3", "space_group": "Pccn", "share_of_atoms": 0.345, "formation_energy_eV_per_atom": -0.965, "structure_is_from": "the Materials Project"}, {"formula": "C", "share_of_atoms": 0.207}, {"formula": "N2", "space_group": "P4_2/mnm", "share_of_atoms": 0.069, "formation_energy_eV_per_atom": -0.047, "structure_is_from": "the Materials Project"}], "energy_above_that_mixture_meV_per_atom": 510}, "measured": ["Measured at 95 K: a = 6.061 Å, b = 7.818 Å, c = 12.154 Å, α = 71.60°, β = 80.89° and γ = 86.33° (Landenberger and Matzger, Crystal Growth & Design, 2012; COD 4506304). The relaxed volume is 5.0% smaller. In the measured cell, the relaxed fractional coordinates put every atom but H within 0.14 Å of its measured place, and every H within 0.23 Å. A measured place of H is often rough, above all where it was found with X-rays, which hardly see H and put it too near the atom that it is bonded to."], "notes_on_the_results": {"notes": ["DFT reaches this structure both by itself and after a learned potential has taken the relaxation's first steps. No distortion of lower symmetry was looked for, except any that an order of spins or orbitals brings, so the crystal may be unstable against one.", "The strongest bonds, judged by their lengths, form separate C₄H₈O₈N₈ and C₆H₇ON groups, and the shortest contact between those is H–O at 2.09 Å. Between atoms other than H it is O–N at 2.91 Å.", "No moments survive from a start with parallel spins.", "The band gap is indirect, from Γ to the zone-boundary point k = (0.5, 0, 0). The least direct gap lies at the zone-boundary point k = (0, 0.5, 0.5). Here k is in the reciprocal axes of the conventional cell."]}, "run_times": {"relaxation_and_ground_state": ["The learned potential PET-MAD, first guess at the structure, which DFT may not use (58 atoms): 45 s on 4 vCPUs (AMD EPYC).", "r²SCAN+rVV10 single point, 2 runs (58 atoms, 24 k-points, spin-polarised): 21 to 24 s each on 16 vCPUs (Intel Xeon).", "r²SCAN+rVV10 relaxation, 4 runs (58 atoms): from 14 s (24 k-points, 2 steps) to 56 s (24 k-points, 14 steps) on 16 vCPUs (Intel Xeon), summing to 1.9 min.", "r²SCAN+rVV10 single point with band energies, 3 runs (58 atoms, 24 k-points): from 22 s (bands at 15 k-points) to 46 s (bands at 110 k-points) on 16 vCPUs (Intel Xeon), summing to 91 s.", "Together these used 70 vCPU-minutes."]}}